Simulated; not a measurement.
{"formula": "TiMo3N4", "space_group": "Pm-3m", "property": "phonon-limited electrical resistivity", "method": {"name": "An attempt at harmonic phonons and their coupling to the electrons by linear response in r²SCAN, without spin–orbit coupling", "program": "dft", "known_error": "In our tests, several metals that have been made had an imaginary phonon in PBEsol, and of the 48 that didn't, three had one in r²SCAN."}, "notes": ["The run wasn't on the structure given, but on the one to which it relaxes again in r²SCAN without moments."], "caution": "The crystal's structure or ground state is in some doubt; see the notes after the results.", "values": {"resistivity_300K_microohm_cm": null}, "structure": {"cell": {"a": 4.32}, "sites": [["Ti", "1a", 0, 0, 0], ["Mo", "3c", 0, 0.5, 0.5], ["N", "1b", 0.5, 0.5, 0.5], ["N", "3d", 0.5, 0, 0]], "relaxed_in": "r²SCAN", "starting_structure": "an ordered model of a disordered alloy, made by putting other elements into a structure from the Materials Project or the Crystallography Open Database and relaxing it with the learned potential PET-OMat"}, "ground_state": {"method": "r²SCAN", "program": "dft", "energy_above_hull_meV_per_atom": 311, "magnetic_order": "ferrimagnetic"}, "notes_on_the_results": {"notes": ["No value is given. The ground state has moments, which a run in PBEsol didn't keep, and this calculation is of the crystal without them.", "In r²SCAN it has an imaginary harmonic phonon, of 46.6i meV at Γ. The crystal may distort, or be held by its atoms' own motion, or the functional may be wrong. Over the three modes of that frequency, N has 79% of the atoms' mean square displacement and Mo 21%. Of the mean square motion between N and its nearest neighbours (Mo and Ti), 6% is along the bonds and the rest across them. The run stops at the first phonon past about 2.5i meV, so any that it hadn't reached may be more strongly imaginary.", "The remaining notes are on the crystal's structure and ground state.", "Only some starts reach its moments, and DFT often gives such a metal moments that the real one lacks, so this one's may not be real."]}, "run_times": {"this_property": ["r²SCAN single point, 2 runs (8 atoms): 4 s (108 k-points) and 7 s (1,024 k-points) on 4 vCPUs (AMD EPYC).", "r²SCAN relaxation (8 atoms, 500 k-points, 4 steps): 7 s on 4 vCPUs (AMD EPYC).", "r²SCAN DFPT electron–phonon coupling with its ground state, Boltzmann resistivity and Eliashberg equations, stopped early after an imaginary phonon (8 atoms, 9×9×9 k-mesh, 3×3×3 q-mesh): 2.0 min on 60 vCPUs (Intel Xeon).", "Together these used 2.0 vCPU-hours."]}}